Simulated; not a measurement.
{"formula": "CsCuTc2O8", "space_group": "P-3", "property": "spin–orbit splittings at the band edges", "method": {"name": "r²SCAN with spin–orbit coupling", "program": "dft", "known_error": "In our tests on 11 semiconductors with no atom heavier than tellurium, r²SCAN's split-off energies were typically 5% under the measured ones (in Carrier and Wei, arXiv:cond-mat/0403409), while its gaps are usually too narrow, and its spin splittings have had only one test against measurement (Sakano et al., arXiv:1205.3005)."}, "notes": ["The bands, and so the gap, were made self-consistent with spin–orbit coupling, with no atom moved.", "The crystal has an inversion, which with time reversal keeps every level twofold, so no band's spins are split.", "Coordinates of k are in the reciprocal axes of the conventional cell.", "The remaining notes are on the crystal's structure and ground state.", "r²SCAN binds monovalent Cu in oxides too weakly against divalent Cu and the metal, by about 0.1 eV for each Cu atom in our test against measurement. So it makes Cu₂O unstable against CuO and Cu, though the real one is stable.", "r²SCAN puts Cu's and Ag's filled d levels too high, so such a compound's gap is typically 0.8 to 1.5 eV too narrow, and can close."], "structure": {"cell": {"a": 5.409, "c": 8.341}, "sites": [["Cs", "1a", 0, 0, 0], ["Cu", "1b", 0, 0, 0.5], ["Tc", "2d", "1/3", "2/3", 0.2899], ["O", "2d", "1/3", "2/3", 0.0837], ["O", "6g", 0.0637, 0.3375, 0.3549]], "relaxed_in": "r²SCAN", "starting_structure": "a calculated one from the Alexandria database"}, "values": {"r²SCAN_gap_without_the_coupling_eV": 1.05, "r²SCAN_gap_with_the_coupling_eV": 1.04, "valence_top_at": "near k = (0.5, −0.01, 0.49)", "conduction_bottom_at": "near k = (0.67, −0.33, 0.21)", "valence_spin_splitting_meV": 0, "valence_spin_splitting_coefficient_α_eV_Å": 0, "conduction_spin_splitting_meV": 0, "conduction_spin_splitting_coefficient_α_eV_Å": 0}, "ground_state": {"method": "r²SCAN", "program": "dft", "energy_above_hull_meV_per_atom": 9, "magnetic_order": "none"}, "notes_on_the_results": {"notes": ["Without the coupling, neither edge is a threefold level that lies clear of the other bands, so no split-off energy is given."]}, "run_times": {"this_property": ["r²SCAN+SOC single point with band energies (12 atoms, 48 k-points, with a search for the band edges over many further k-points): 6 s on 16 vCPUs (AMD EPYC)."]}}